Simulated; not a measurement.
{"formula": "Cs3K2AuBi2", "space_group": "R-3m", "property": "Bader charges", "method": {"name": "r²SCAN+rVV10, with Bader's analysis of the density", "program": "our DFT code", "known_error": "In our tests on over 100 crystals, our DFT code's and VASP's mean charges of an element differed by 0.01 e in the median, and by about 0.3 e at most, in perchlorates, where our DFT code's match a calculation with all the electrons."}, "notes": ["Sites are numbered by element in the order of the structure's list, and are given only where an element's atoms differ by 0.05 e or more.", "A Bader charge is not an oxidation state: in a salt it's usually smaller, and in an alloy it also counts how the atoms share the space.", "Our own script averages the atoms' charges, and gives any maximum of the density on a bond between two like atoms of a non-metal or metalloid to those atoms.", "The values leave out spin–orbit coupling.", "The remaining notes are on the crystal's structure and ground state.", "Without spin–orbit coupling, the gap in r²SCAN+rVV10 of a compound of Pb, Bi or Po can be far wider than the real one, as it is in PbTe and Bi₂Te₃.", "With spin–orbit coupling a gap in r²SCAN+rVV10 is usually too narrow, so it needn't be nearer the real one than the gap without."], "values": {"mean_charges_e": {"Cs": 0.67, "K": 0.72, "Au": -0.79, "Bi": -1.33}, "charges_of_unlike_sites_e": {"Cs1": 0.63, "Cs2": 0.69}, "mean_basin_volumes_Å3": {"Cs": 40.9, "K": 25.0, "Au": 35.9, "Bi": 62.7}}, "structure": {"cell": {"a": 6.249, "c": 29.63}, "sites": [["Cs", "3a", 0, 0, 0], ["Cs", "6c", 0, 0, 0.1391], ["K", "6c", 0, 0, 0.2846], ["Au", "3b", 0, 0, 0.5], ["Bi", "6c", 0, 0, 0.4072]], "relaxed_in": "r²SCAN+rVV10", "starting_structure": "a guess, made by putting other elements into another crystal's structure, and relaxing or resizing it with learned potentials"}, "ground_state": {"method": "r²SCAN+rVV10", "program": "our DFT code", "energy_above_hull_meV_per_atom": 0, "magnetic_order": "none"}, "run_times": {"this_property": ["Our DFT code, r²SCAN+rVV10 single point with Bader charges (8 atoms, 108 k-points): 31 s on 4 vCPUs (Intel Xeon)."]}}